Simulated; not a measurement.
{"formula": "Mg4Pd3Au2", "space_group": "C2/m", "property": "optical response and colour of a metal", "method": {"name": "r²SCAN", "program": "dft", "known_error": "In our tests on 21 metals, its reflectance near 633 nm missed the measured one by 4 percentage points in the median, but by 19 to 28 in copper, TiN and AuAl₂, and in an earlier test by 38 in VN."}, "notes": ["The spectrum is that of independent particles, without local fields or spin–orbit coupling. The free electrons' damping isn't calculated, but taken as 0.1 eV. The transitions between bands are smeared by 0.1 eV, and their lifetimes, which would smooth peaks and dips, are left out.", "A reflectance is a flat surface's at normal incidence, and the colour is that of its mirror reflection in daylight. They and ε are means over polarisations. The film is free-standing and has that mean ε, and the sunlight is AM1.5G. The sphere is far smaller than the wavelength, and a value for a range is a mean over photon energy.", "r²SCAN puts the filled d bands of Au too high, so any transitions from them begin too low, in a true metal by some tenths of an eV.", "The lowest plasmon is taken as the first energy at which ε₁ rises through zero with an ε₂ under 2, or under 5 if that zero is sharp."], "values": {"unscreened_plasma_energy_of_free_electrons_eV": 6.48, "least_unscreened_plasma_energy_over_polarisations_eV": 6.31, "polarisation_of_plasmon_and_onset": "none, as they are those of the mean ε", "lowest_plasmon_eV": null, "interband_onset_eV": null, "reflectance_percent": {"450 nm": 52, "550 nm": 61, "633 nm": 73, "650 nm": 74}, "permittivity_at_633_nm": {"ε1": -11, "ε2": 8.8}, "interband_ε2": {"0.5 eV": 79, "0.75 eV": 49, "1 eV": 32, "1.25 eV": 17, "1.5 eV": 11, "2 eV": 8.1, "3 eV": 8.0, "5 eV": 4.1}, "plasmonic_quality_−ε1/ε2_at_633_nm": 1.3, "colour_CIELAB": {"L*": 83, "a*": 5, "b*": 9, "C*": 11}, "sunlight_absorbed_by_an_opaque_piece_percent": 26, "daylight_through_a_10_nm_film_percent": 41, "width_of_hyperbolic_range_eV": 0.0, "absorption_of_a_small_sphere_in_water_um2_per_um3": {"400 to 700 nm": 27, "700 to 1350 nm": 3.0}, "mean_interband_ε2_from_800_to_2500_nm": 34}, "structure": {"cell": {"a": 8.43, "b": 4.199, "c": 8.442, "beta": 100.41}, "sites": [["Mg", "4i", 0.0171, 0, 0.3377], ["Mg", "4i", 0.34, 0, 0.111], ["Pd", "2a", 0, 0, 0], ["Pd", "4i", 0.3368, 0, 0.4348], ["Au", "4i", 0.3235, 0, 0.7796]], "relaxed_in": "r²SCAN", "starting_structure": "a calculated one from the Alexandria database"}, "ground_state": {"method": "r²SCAN", "program": "dft", "energy_above_hull_meV_per_atom": 51, "magnetic_order": "none"}, "notes_on_the_results": {"notes": ["The free electrons' plasma energy is 6.48 eV (6.8 at 27° from a, 6.3 at 37° from c and 6.3 along b). The mean ε₁ first rises through zero at 7.95 eV, but with an ε₂ of 2.3 that is too damped to count as a plasmon. With such a loss a zero counts only if its width is under a fifth of its energy, and this one's width is 6.94 eV. The mean ε has no plasmon up to 24 eV.", "The mean ε₂ of the transitions between bands is already over 1 at 0.3 eV, the lowest energy that is looked at, so no onset is given.", "At 633 nm, depending on the polarisation, the reflectance runs from 71 to 74%, a contrast of 3 points.", "The absorption of a small sphere of it in water has no strong, clear peak between 0.5 and 5 eV, but rises to 101 μm² per μm³ by 5 eV. The sphere's plasmon needs ε₁ near −3.5 and a small ε₂.", "From 7.75 eV to 8 eV, the highest that is looked at, ε₁ is negative for one polarisation and positive for another. But to count as hyperbolic it has to be larger in size than ε₂ in both, and no such range is 0.05 eV wide. Within that stretch it comes nearest at 7.99 eV, where ε is −0.14 + 2.3i at 24° from a and 0.12 + 2.3i at 35° from c."]}, "run_times": {"this_property": ["r²SCAN single point with independent-particle optics (9 atoms, 384 k-points, 192-point k-mesh for the optics, 128 bands, k·p interpolation between the k-points): 98 s on 4 vCPUs (AMD EPYC)."]}}